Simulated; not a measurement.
{"formula": "C8H20Cl2CoN4O4", "space_group": "P-1", "property": "band gap", "method": {"name": "HSE06, without phonons or spin–orbit coupling", "program": "dft", "known_error": "In our tests on 44 magnetic insulators of 3d metals, HSE06 missed the measured gap, mostly an edge of absorption, by 0.7 eV on average, and was usually too wide."}, "notes": ["The least direct gap is taken within one spin.", "Excitations within a partly filled d shell can absorb light far below this gap.", "Coordinates of k are in the reciprocal axes of the conventional cell.", "The remaining notes are on the crystal's structure and ground state.", "r²SCAN+rVV10 can choose the wrong magnetic order, or give one to a crystal that really has none."], "caution": "The crystal's structure or ground state is in some doubt; see the notes after the results.", "values": {"band_gap_eV": 4.23, "gap_type": "between opposite spins", "valence_top_at": "zone-boundary point k = (0.5, 0, 0)", "conduction_bottom_at": "zone-boundary point k = (0, 0.5, −0.5)", "least_direct_gap_eV": 4.4, "least_direct_gap_at": "zone-boundary point k = (0, 0, 0.5)"}, "structure": {"cell": {"a": 7.487, "b": 7.462, "c": 8.617, "alpha": 100.62, "beta": 116.51, "gamma": 109.36}, "sites": [["N", "2i", 0.1352, 0.2311, 0.9159], ["N", "2i", 0.3339, 0.0398, 0.1834], ["H", "2i", 0.0964, 0.4093, 0.0661], ["H", "2i", 0.2205, 0.0749, 0.7754], ["H", "2i", 0.1772, 0.7527, 0.5651], ["H", "2i", 0.2102, 0.3149, 0.5957], ["H", "2i", 0.2195, 0.7227, 0.3779], ["H", "2i", 0.2913, 0.5168, 0.7981], ["H", "2i", 0.3178, 0.9745, 0.5385], ["H", "2i", 0.2631, 0.8068, -0.0033], ["H", "2i", 0.444, 0.2917, 0.3964], ["H", "2i", 0.4793, 0.4175, 0.8006], ["Co", "1a", 0, 0, 0], ["C", "2i", 0.2163, 0.2196, 0.8139], ["C", "2i", 0.3032, 0.3785, 0.7499], ["C", "2i", 0.2953, 0.8188, 0.5242], ["C", "2i", 0.4868, 0.1757, 0.3507], ["O", "2i", 0.1269, 0.4149, 0.9666], ["O", "2i", 0.3916, 0.8929, 0.1278], ["Cl", "2i", 0.0468, 0.2771, 0.2442]], "relaxed_in": "r²SCAN+rVV10", "starting_structure": "a measured one from the Crystallography Open Database"}, "ground_state": {"method": "r²SCAN+rVV10", "program": "dft", "energy_above_hull_meV_per_atom": 333, "band_gap_eV": 1.7, "magnetic_order": "ferromagnetic", "kind_of_order_is_decided_in_this_method": false}, "notes_on_the_results": {"notes": ["The valence top is in the majority spin, and the conduction bottom in the other.", "The remaining notes are on the crystal's structure and ground state.", "Its volume ends 6% smaller than in the measured structure from which it began. The calculation leaves out thermal and zero-point expansion.", "The magnetic order is undecided, since the lowest states are too close to rank with confidence. The spins lie 7.5 Å or more apart and hardly couple, so they would be paramagnetic at all but the lowest temperatures.", "With one of its ions in another spin state, the crystal lies lower than in the state to which the values belong."]}, "run_times": {"this_property": ["HSE06 single point with band energies (39 atoms, 3×3×3 k-mesh, bands at 8 k-points, spin-polarised): 91 s on 16 vCPUs (AMD EPYC)."]}}